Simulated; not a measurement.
{"film": "amorphous In–Hf oxide (In:Hf = 5:1)", "defect": "an oxygen vacancy", "series": "Oxygen vacancies in amorphous In–Hf oxide (In:Hf = 5:1), from site to site", "method": "Plane-wave PAW DFT in our DFT code, at the one k-point (¼, ¼, ¼) and at the film's own fixed lattice. r²SCAN found the structures, with the middle of a smooth cutoff at 330 eV in the searches and then at 540 eV. HSE06, DD-PBE0 and HISS are single points at those structures, at 510 eV. DD-PBE0 has 1/ε∞ = 0.243 of exact exchange, by the film's calculated ε∞, and HISS is a double range-separated hybrid. An even number of electrons was relaxed without spin, and then tested for a lower magnetic state in r²SCAN, but in the hybrids only at saddles with a narrow gap. \"HSE06, relaxed\" is no single point, but has each structure converged again in HSE06. At each charge DFT relaxed starting structures about the site, and for a full shell that stayed there a learned potential proposed more. The lowest form at the site was taken, which needn't be the lowest in the cell. Where hops were searched, it then settled, step by step, into any lower minimum that it reaches with its electrons kept, either over less than 0.2 eV or, if that minimum is no hop away, by a way no higher than its lowest hop. Values are for the settled form unless they say otherwise. A vacancy lies at that O site of the perfect film which is left over when all O are matched to those by the least movement, so it can move while trapped electrons stay on some of the same metals. An ionised one often settles at another site, and its main level then includes that move. Annealing, which wasn't done, would let an ionised one find lower sites and the glass close up further about it, and so raise its levels. Where no other start held two electrons, some moved metals or an O by 1 to 3 Å to make room for them, and how fast such a form arises is unknown. A formation energy has the Fermi level at the conduction edge, counts O from ½O₂ and H from ½H₂ at rest, and has Kumagai and Oba's correction for a charge's images. A level (q/q′) is the Fermi level at which those charges tie. Levels are counted from the same method's conduction edge in the perfect cell, with its atoms at rest, so a negative one is in the gap and a positive one in the band. That edge is at Γ, from a 2×2×2 mesh. Electrons that spread over more than a quarter of the atoms are the band's, and give no value. Atoms' shares and charges, lengths and harmonic wavenumbers are r²SCAN's. A free energy adds the ideal gas and three modes for each atom that comes or goes, and no other change in the film's vibrations or edges. To see whether the glass itself had relaxed, each full shell's form was undone, with any missing O put back in the best of up to 25 holes. A form one hop away wasn't, and may include such a gain. It's the end of one of the lowest few hops, and others may end lower. A metal counts as bonded to O and to H within 2.65 and 2.45 Å for In and 2.75 and 2.45 Å for Hf. A bond to O is broken or made if it passes that by 0.15 Å on both sides. Coordinates are in Å from the O, the vacant site, the H or the middle of two H.", "film's_making": "The film is modelled by 6 cubic and periodic cells of 155 atoms, with no surface and no hydrogen of their own. They're fully oxidised (In at +3, Hf at +4), so no cation dopes them, and they have no carriers. A learned potential cooled each from a melt, at 30 K/ps from 1,900 to 700 K, at no pressure. Its cations began mixed at random, and cells so small can't show whether they would separate. 5 more of this film's cells were dropped for beginning to crystallise. r²SCAN relaxed the cells to zero pressure, though a cube keeps a shear stress, mostly of 1 to 2 GPa, and aged them: it put a vacancy (neutral, and +2) or a proton at each O, or a hydride beside each metal atom, relaxed, undid that and relaxed again, and kept forms that were over 0.04 eV lower with no O–O or metal–metal bond. A wider search can still find lower ones. A sputtered or ALD film isn't made so, and its structure may differ.", "known_errors": "A random sample of defects was repeated, across some tens of amorphous oxides of In or Sn with various other cations. At the same structures, 34 r²SCAN levels differed in VASP by 0.03 eV, and 70 formation energies by 0.05 (root mean squares; 2 and 4% of the gap). From each method's conduction edge, 136 levels lay on average 0.53 eV higher in r²SCAN than in the RPA with G₀W₀'s edge, and 0.38 higher in HSE06 (20 and 14% of G₀W₀'s gap). DD-PBE0's and HISS's differed from the RPA's by 2 and 4% of it (root mean squares), though their gaps are 19 and 23% wider. None of those was a one-electron level, or that of a hydroxyl's own search. The following tests are of the same methods in amorphous In–Ga–Zn oxides, and not in this film. At 34 sites r²SCAN's search was repeated with twice the effort and another seed. Of their 60 forms, 49 kept their energy within 0.05 eV. Seven came out lower, by up to 0.4 eV (about 30% of r²SCAN's gap), and four higher, by up to 0.75. Forms in five compositions were relaxed again in cells eight times as large, in r²SCAN at the lower cutoff and with no new search. Some bare vacancies then gave their electrons to the band, and fell by 0.4 to 1.5 eV (30% of r²SCAN's gap or more), so the small cell can hold forms that a film wouldn't. They were all three neutral ones whose filled level lay within 0.3 eV of the conduction edge, three of 13 from there to 0.7, and seven of nine at +1 within 0.6, but none of 13 deeper forms. With electrons kept at the defect, 39 levels moved by 0.05 eV (root mean square; 4% of that gap), and 81 formation energies by 0.06, but 20 others, in which more than five atoms move over 0.5 Å, by 0.18 (15%). Where the ionised vacancy barely stays at its site, how far it settles depends on the search. ", "lab_check": "Nothing that this method gives for defects in this film has been checked against measurements. Against six measured amorphous oxides with Sn or Mg, HSE06's gaps were on average 31% too narrow, and HISS's and DD-PBE0's 12 and 15% off (root mean squares). What follows is of the same method in oxides of In, Ga and Zn alone. We found no measured thermodynamic level or formation energy of this defect in an amorphous film, so those and their trends with composition are unchecked. In crystalline ZnO, each method makes the vacancy deep, with no stable +1 charge, as is observed. Its filled level's depth there was 32% (1.0 eV) less than its absorption peak's energy in HSE06, which misses our bar of 0.8 eV, and 9 to 11% less in DD-PBE0 and HISS. With no bar set, 53 neutral vacancies' filled levels in amorphous InGaZnO₄ were compared with the mean optical depths of states in two sorts of transistor, which were put down to vacancies only by comparison with DFT. On average HSE06's were 17 and 31% too shallow, DD-PBE0's 36 and 13% too deep, and HISS's within 15%. HSE06's gap of amorphous InGaZnO₄ is 21% under measured ones, and DD-PBE0's and HISS's are 8 to 9% over.", "cell": {"atoms": "In50 Hf10 O95", "side_Å": 12.64, "film's_density_g/cm³": 7.47}, "site": "cell 1, site 91 (In4), an O that was chosen at random, apart from its cell's others", "that_O_in_the_perfect_film": {"its_metals_(and_how_many_O_each_has)": "In at 2.02 Å (5 O), In at 2.22 Å (6 O), In at 2.24 Å (6 O), In at 2.25 Å (6 O)", "Bader_charge_e": -1.28, "electron's_potential_energy_over_the_mean_at_O_eV": -0.19, "atoms_within_3.5_Å_xyz": "O 0.00 0.00 0.00; In -1.02 -1.66 0.52; In -0.96 0.81 -1.83; In 2.18 0.24 -0.49; In -0.10 1.56 1.62; O -1.09 2.38 -0.33; O 1.72 2.05 0.56; O 1.02 1.41 -2.23; O 1.07 0.10 2.72; O 2.02 -1.49 -1.67; O -1.09 -2.68 -1.38; O 0.54 -2.99 1.08; O -2.70 -0.31 -1.76; O -1.67 -1.32 2.50; In 0.72 3.20 -1.05"}, "cell's_gap_eV": {"r²SCAN": 1.62, "HSE06": 2.54, "DD-PBE0": 3.18, "HISS": 3.42, "HSE06, relaxed": 2.63}, "calculated_static_permittivity_in_the_correction": 18.2, "charges": [{"charge": "+2", "starting_structures": "28, of which 10 went to another place or bonding", "has_settled_at_another_O_site": {"its_metals_(and_how_many_O_each_has)": "Hf at 2.04 Å (6 O), In at 2.10 Å (6 O), In at 2.34 Å (6 O), In at 2.43 Å (6 O)", "Bader_charge_e": -1.31, "electron's_potential_energy_over_the_mean_at_O_eV": 0.62}, "from_the_chosen_site_Å": 5.15, "film's_change": {"furthest_move": "O by 3.61 Å", "move_over_0.5_Å": "5 O", "bonds_broken": "6 In–O and 1 Hf–O", "bonds_made": "8 In–O"}, "atoms_within_3.5_Å_xyz": "O 0.75 0.28 1.91; In 0.47 0.28 -2.02; O 1.59 -1.33 -0.95; Hf 1.31 -1.54 1.18; O -2.00 -0.49 1.19; O -0.93 -1.37 -1.87; O -1.70 1.36 -1.33; In 1.44 1.94 0.88; O 1.34 1.94 -1.15; In -2.58 -0.48 -0.83; In -1.39 1.09 2.34; O -0.34 -2.77 1.05; O -0.48 2.77 1.21; O 3.15 -0.56 0.91", "formation_energy_eV": {"r²SCAN": 1.7, "HSE06": 1.83, "DD-PBE0": 2.42, "HISS": 2.88, "HSE06, relaxed": 1.9}, "of_which_the_images'_correction_in_r²SCAN_eV": 0.26, "formation_energy_at_the_chosen_site,_before_it_settles_eV": {"r²SCAN": 3.47, "HSE06": 3.64, "DD-PBE0": 4.22, "HISS": 4.79}}, {"charge": "+1", "starting_structures": "4, of which 1 gave electrons to the conduction band", "trapped_electrons": {"of_the_highest_filled_level": "In with 4 O has 21% (and gains 0.37 e), In with 5 O has 9% (and gains 0.18 e)", "closest_of_those_metals": "In–In at 3.09 Å, against 3.41 in the perfect film"}, "film's_change": {"furthest_move": "O by 1.52 Å", "move_over_0.5_Å": "9 O and 3 In", "bonds_broken": "8 In–O and 2 Hf–O", "bonds_made": "10 In–O and 2 Hf–O"}, "trapped_electrons'_Kohn–Sham_level_eV": {"r²SCAN": -0.15, "HSE06": -0.54, "DD-PBE0": -1.15, "HISS": -1.0, "HSE06, relaxed": -0.72}, "formation_energy_eV": {"r²SCAN": 3.58, "HSE06": 3.51, "DD-PBE0": 3.82, "HISS": 4.26, "HSE06, relaxed": 3.54}, "of_which_the_images'_correction_in_r²SCAN_eV": 0.05}, {"charge": "0", "starting_structures": "35", "trapped_electrons": {"of_the_highest_filled_level": "In with 4 O has 31% (and gains 0.90 e), In with 5 O has 5% (and gains 0.14 e)", "closest_of_those_metals": "In–In at 3.21 Å, against 3.52 in the perfect film"}, "film's_change": {"furthest_move": "In by 0.49 Å", "bonds_broken": "1 In–O and 1 Hf–O", "bonds_made": "1 In–O"}, "atoms_within_3.5_Å_xyz": "In -0.88 -1.27 0.44; In -1.01 0.80 -1.91; In -0.11 1.55 1.75; In 2.30 0.23 -0.57; O -1.04 2.24 -0.23; O 1.67 1.88 0.61; O 1.01 1.31 -2.11; O 1.87 -1.56 -1.60; O 1.04 0.08 2.83; O 0.52 -2.88 1.10; O -1.02 -2.62 -1.49; O -1.64 -1.40 2.56; O -2.78 -0.25 -1.84; In 0.72 3.14 -1.01", "trapped_electrons'_Kohn–Sham_level_eV": {"r²SCAN": -0.75, "HSE06": -1.25, "DD-PBE0": -1.87, "HISS": -1.74, "HSE06, relaxed": -1.31}, "formation_energy_eV": {"r²SCAN": 3.25, "HSE06": 2.93, "DD-PBE0": 2.95, "HISS": 3.32, "HSE06, relaxed": 2.93}}], "level_(+2/0)_from_the_conduction_edge_eV": {"r²SCAN": 0.77, "HSE06": 0.55, "DD-PBE0": 0.26, "HISS": 0.22, "HSE06, relaxed": 0.52}, "stable_charge_at_the_conduction_edge,_before_any_hop": {"r²SCAN": "+2", "HSE06": "+2", "DD-PBE0": "+2", "HISS": "+2", "HSE06, relaxed": "+2"}, "those_methods_agree_on_it": true, "levels_with_every_charge_at_the_chosen_site_eV": {"(+2/0)": {"r²SCAN": -0.11, "HSE06": -0.35, "DD-PBE0": -0.64, "HISS": -0.74}, "(+2/+1)": {"r²SCAN": 0.11, "HSE06": -0.13, "DD-PBE0": -0.41, "HISS": -0.54}, "(+1/0)": {"r²SCAN": -0.34, "HSE06": -0.58, "DD-PBE0": -0.87, "HISS": -0.94, "HSE06, relaxed": -0.61}}, "correlation_energy_U_there,_the_second_electron's_level_less_the_first's_eV": {"r²SCAN": -0.45, "HSE06": -0.45, "DD-PBE0": -0.46, "HISS": -0.4}, "notes": ["At charge +1, in r²SCAN and HSE06, the highest filled level lies over the conduction edge or within 0.6 eV of it, so in a larger cell the band may take its electrons."], "note_on_the_runs": "A run of rough relaxations has up to four, with the time of all and the steps of the longest.", "run_times": ["rough r²SCAN relaxations of a search, in our DFT code, 30 runs (154 to 155 atoms): 111 to 2,501 s each on 4 vCPUs (AMD EPYC, Intel Xeon).", "relaxations with a learned potential, and not DFT, 2 runs (154 atoms): 7 to 8 s each on one shared H100.", "r²SCAN relaxation and single point, in our DFT code, 5 runs (154 to 155 atoms): 249 to 767 s each on 8 vCPUs (AMD EPYC, Intel Xeon).", "single points in HSE06, DD-PBE0, HISS, with the search for lower states, in our DFT code, 2 runs (154 to 155 atoms): 44 to 56 s each on one H100.", "HSE06 relaxation and single point, in our DFT code, 4 runs (154 atoms): 414 to 3,220 s each on 16 vCPUs (AMD EPYC, Intel Xeon).", "single points in HSE06, DD-PBE0, HISS, with the search for lower states, in our DFT code, 3 runs (154 atoms): 744 to 5,158 s each on 16 vCPUs (AMD EPYC).", "the molecule O₂ in each method, in our DFT code (2 atoms): 53 s on one H200.", "r²SCAN force constants by finite differences, in our DFT code (155 atoms): 278 s on 8 vCPUs (Intel Xeon).", "HSE06 relaxation and single point, in our DFT code (155 atoms): 23 s on one H100.", "single points in r²SCAN, HSE06, DD-PBE0, HISS, with the search for lower states, in our DFT code (155 atoms): 121 s on one H100.", "single points in HSE06, with the search for lower states, in our DFT code (155 atoms): 41 s on one H100."]}